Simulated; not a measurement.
{"formula": "TaCr2", "space_group": "P6_3/mmc", "property": "surface energy and work function", "of": {"face": "(1 0 -1 0)", "termination": "Ta2Cr, with 2 Cr at 0.70 Å beneath it as cut"}, "method": {"name": "r²SCAN on a slab", "program": "dft", "known_error": "In our r²SCAN tests, work functions were 0.2 eV too low on average and up to 0.7 (37 faces of 16 crystals), and five elements' mean surface energies within 21% of measurement; compounds' are untested."}, "notes": ["The slab has no spin, so any moment that Cr would take up at the face is left out.", "The surface stress is rough: in our test on one face of a metal, it went from 0.8 to 1.9 N/m with the mesh and the thickness.", "The cut breaks 41.1 Ta–Cr (2.84 to 2.87 Å), 10.3 Cr–Cr (2.39 Å) and 10.3 Ta–Ta (2.97 Å) bonds per nm², for the two new faces together.", "The slab is bare and stoichiometric. A learned potential (PET-OMat) chose its cut and starting positions, from which r²SCAN relaxed it. A reconstruction may have been missed, and no other thickness was tried.", "The values leave out spin–orbit coupling.", "The remaining notes are on the crystal's structure and ground state.", "A real form can lie above another if it is made at high pressure or temperature. DFT can also misrank two forms, as r²SCAN puts rutile above anatase, and hcp Co above bcc.", "r²SCAN puts the magnetic metals Cr, Fe and Co too low in energy beside many of their compounds, so one that has been made can seem unstable, most of all where that element is among its competing phases."], "caution": "The crystal's structure or ground state is in some doubt; see the notes after the results.", "values": {"surface_energy_J_per_m2": 3.5, "work_function_eV": 4.34, "tensile_surface_stress_averaged_over_directions_N_per_m": 4.3, "outer_atoms_move_out_from_slab_middle_A": {"Ta": -0.14, "Cr": -0.01}}, "structure": {"cell": {"a": 4.868, "c": 7.996}, "sites": [["Ta", "4f", "1/3", "2/3", 0.06], ["Cr", "2a", 0, 0, 0], ["Cr", "6h", 0.8302, 0.6604, 0.25]], "relaxed_in": "r²SCAN", "starting_structure": "a measured one from the Crystallography Open Database", "slab": {"atoms": 36, "thickness_A": 12.6, "surface_cell": {"a": 4.87, "b": 8.0, "gamma": 90.0}}}, "ground_state": {"method": "r²SCAN", "program": "dft", "energy_above_hull_meV_per_atom": 72, "magnetic_order": "none"}, "notes_on_the_results": {"notes": ["Another cut of this face gives 3.49 J/m².", "The remaining notes are on the crystal's structure and ground state.", "Another structure of this formula, one from the Materials Project in space group Fd-3m, lies 12 meV per atom below the crystal."]}, "run_times": {"this_property": ["The learned potential PET-OMat, first guess at the structure, which DFT may not use (12 atoms): 10 s on 4 vCPUs (AMD EPYC).", "The learned potential PET-OMat, screening and relaxations of candidate slabs, 4 runs (at most 112 atoms): from 54 s (1 face) to 3.6 min (12 faces) on 16 vCPUs (AMD EPYC), summing to 6.6 min.", "r²SCAN relaxation in a fixed cell, 6 runs (cell with vacuum): from 32 s (24 atoms, 64 k-points, 6 steps) to 6.6 min (72 atoms, 16 k-points, 9 steps) on 16 vCPUs (AMD EPYC), summing to 20 min.", "r²SCAN single point, 12 runs: from 11 s (12 atoms, 1,296 k-points) to 3.5 min (72 atoms, 36 k-points, cell with vacuum) on 16 vCPUs (AMD EPYC), summing to 19 min.", "Together these used 12 vCPU-hours.", "These runs were for 6 cuts of its faces together."]}}